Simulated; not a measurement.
{"formula": "Fe3CoPt6", "space_group": "P2_1/m", "property": "plasma frequency and Fermi velocity", "method": {"name": "r²SCAN", "program": "The DFT code and BoltzTraP2 26.3.1", "known_error": "In our tests on 28 metals, its plasma frequencies missed the measured ones by 13% in the median and were mostly too high, most of all in the magnets Fe and FeSn, at 1.7 and 2.6 times the measured."}, "notes": ["BoltzTraP2 interpolated the bands from 4139 irreducible k-points. The sums over the Fermi surface are at 300 K, without spin–orbit coupling. The plasma frequency is Drude's, unscreened. All electrons are taken to have one mean free path λ, which isn't calculated. Correlations that make electrons heavier are left out.", "These are the figures of the magnetic order that is given, and can change much with that order.", "The remaining notes are on the crystal's structure and ground state.", "r²SCAN puts the magnetic metals Cr, Fe and Co too low in energy beside many of their compounds, so one that has been made can seem unstable, most of all where that element is among its competing phases.", "r²SCAN can give a metal moments that are too large, or that the real one lacks, and can choose the wrong order."], "structure": {"cell": {"a": 7.238, "b": 4.391, "c": 9.461, "beta": 109.74}, "sites": [["Fe", "2e", 0.094, 0.25, 0.2384], ["Fe", "2e", 0.2945, 0.25, 0.0289], ["Fe", "2e", 0.6954, 0.25, 0.6271], ["Co", "2e", 0.9037, 0.25, 0.435], ["Pt", "2e", 0.0829, 0.25, 0.7228], ["Pt", "2e", 0.2875, 0.25, 0.5271], ["Pt", "2e", 0.4905, 0.25, 0.3297], ["Pt", "2e", 0.4985, 0.25, 0.8344], ["Pt", "2e", 0.7057, 0.25, 0.1391], ["Pt", "2e", 0.8961, 0.25, 0.9293]], "relaxed_in": "r²SCAN", "starting_structure": "a calculated one from the Alexandria database"}, "values": {"plasma_frequency_eV": 3.97, "rms_fermi_velocity_1e5_m_per_s": 4.18, "resistivity_times_mean_free_path_1e-16_ohm_m2": 18.9, "lowest_plasma_frequency_eV": 3.52, "highest_plasma_frequency_eV": 4.46, "resistivity_times_mean_free_path_along_best_axis_1e-16_ohm_m2": 14.1, "resistivity_times_mean_free_path_along_worst_axis_1e-16_ohm_m2": 25.1, "spin_polarisation_of_current_percent": 82}, "ground_state": {"method": "r²SCAN", "program": "dft", "energy_above_hull_meV_per_atom": 47, "magnetic_order": "ferromagnetic"}, "notes_on_the_results": {"notes": ["The plasma frequency is 4.46 eV along b, 3.86 at 9° from a and 3.52 at 9° from the normal to the ab plane, with a root mean square of 3.97.", "The resistivity times λ is 14.1 × 10⁻¹⁶ Ω m² along b, 20.9 at 16° from a and 25.1 at 16° from the normal to the ab plane, with a harmonic mean of 18.9.", "The mean plasma frequency is 3.79 eV for the majority spin and 1.18 eV for the minority spin, which add in squares. In these sums the two spins have 0.13 and 0.36 states per eV and atom, with root-mean-square velocities of 7.65 and 1.46 × 10⁵ m/s. With one relaxation time, the current's spin polarisation is 82%, in favour of the majority spin."]}, "run_times": {"this_property": ["r²SCAN single point with band energies, 44 runs (20 atoms, 320 k-points, spin-polarised): from 79 s (bands at 189 k-points) to 8.7 min (bands at 188 k-points) on 16 vCPUs (Intel Xeon), summing to 1.9 h.", "BoltzTraP2, band interpolation and Boltzmann transport, 4 runs (20 atoms): from 14 s (20 bands, 80 irreducible k-points) to 29 s (24 bands, 1,492 irreducible k-points) on 4 vCPUs (AMD EPYC), summing to 85 s.", "BoltzTraP2, band interpolation and Boltzmann transport (20 atoms, 24 bands, 4,139 irreducible k-points): 50 s on 32 vCPUs (AMD EPYC).", "Together these used 30 vCPU-hours."]}}